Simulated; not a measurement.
{"formula": "CaZnBr4", "space_group": "Cmcm", "property": "spin–orbit splittings at the band edges", "method": {"name": "r²SCAN with spin–orbit coupling", "program": "dft", "known_error": "In our tests on 11 semiconductors with no atom heavier than tellurium, r²SCAN's split-off energies were typically 5% under the measured ones (in Carrier and Wei, arXiv:cond-mat/0403409), while its gaps are usually too narrow, and its spin splittings have had only one test against measurement (Sakano et al., arXiv:1205.3005)."}, "notes": ["The bands, and so the gap, were made self-consistent with spin–orbit coupling, with no atom moved.", "The crystal has an inversion, which with time reversal keeps every level twofold, so no band's spins are split.", "The remaining notes are on the crystal's structure and ground state.", "The gap of a halide in r²SCAN+rVV10 is typically 25 to 35% too narrow, by our tests."], "structure": {"cell": {"a": 7.749, "b": 10.936, "c": 8.608}, "sites": [["Ca", "4a", 0, 0, 0], ["Zn", "4c", 0, 0.3543, 0.25], ["Br", "8f", 0, 0.2607, 0.0036], ["Br", "8g", 0.2473, 0.5007, 0.25]], "relaxed_in": "r²SCAN+rVV10", "starting_structure": "a calculated one from the Alexandria database"}, "values": {"r²SCAN_gap_without_the_coupling_eV": 3.92, "r²SCAN_gap_with_the_coupling_eV": 3.84, "valence_top_at": "Γ", "conduction_bottom_at": "Γ", "valence_spin_splitting_meV": 0, "valence_spin_splitting_coefficient_α_eV_Å": 0, "conduction_spin_splitting_meV": 0, "conduction_spin_splitting_coefficient_α_eV_Å": 0}, "ground_state": {"method": "r²SCAN+rVV10", "program": "dft", "energy_above_hull_meV_per_atom": 33, "magnetic_order": "none"}, "notes_on_the_results": {"notes": ["Without the coupling, neither edge is a threefold level that lies clear of the other bands, so no split-off energy is given."]}, "run_times": {"this_property": ["r²SCAN single point, 2 runs (12 atoms): 9 s (32 k-points) and 17 s (128 k-points) on 4 vCPUs (Intel Xeon).", "r²SCAN single point with band energies (12 atoms, 32 k-points, bands at 54 k-points): 10 s on 16 vCPUs (Intel Xeon).", "r²SCAN single point with band energies (12 atoms, 32 k-points, bands at 4 k-points): 12 s on 4 vCPUs (Intel Xeon).", "r²SCAN+SOC single point with band energies (12 atoms, 32 k-points, with a search for the band edges over many further k-points): 17 s on 16 vCPUs (Intel Xeon).", "Together these used 9.7 vCPU-minutes."]}}